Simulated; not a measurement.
{"formula": "Al4(P2S6)3", "space_group": "C2", "property": "spin–orbit splittings at the band edges", "method": {"name": "r²SCAN with spin–orbit coupling", "program": "dft", "known_error": "In our tests on 11 semiconductors with no atom heavier than tellurium, r²SCAN's split-off energies were typically 5% under the measured ones (in Carrier and Wei, arXiv:cond-mat/0403409), while its gaps are usually too narrow, and its spin splittings have had only one test against measurement (Sakano et al., arXiv:1205.3005)."}, "notes": ["The bands, and so the gap, were made self-consistent with spin–orbit coupling, with no atom moved.", "Coordinates of k are in the reciprocal axes of the conventional cell.", "The remaining notes are on the crystal's structure and ground state.", "The gap in r²SCAN+rVV10 is typically 20 to 30% too narrow, by our tests."], "values": {"r²SCAN_gap_without_the_coupling_eV": 2.57, "r²SCAN_gap_with_the_coupling_eV": 2.56, "valence_top_at": "near k = (0, 0, 0.33)", "conduction_bottom_at": "near k = (0, 0, 0.46)", "valence_spin_splitting_meV": 10, "conduction_spin_splitting_meV": 3, "conduction_spin_splitting_coefficient_α_eV_Å": "under 0.05"}, "structure": {"cell": {"a": 17.579, "b": 10.152, "c": 6.72, "beta": 106.93}, "sites": [["Al", "2a", 0, 0, 0], ["Al", "2a", 0, 0.3489, 0], ["Al", "4c", 0.1741, 0.5222, 0.0011], ["P", "4c", 0.015, 0.6827, 0.1686], ["P", "4c", 0.1462, 0.1757, 0.8327], ["P", "4c", 0.1881, 0.1874, 0.1693], ["S", "4c", 0.08, 0.8466, 0.2535], ["S", "4c", 0.0773, 0.0158, 0.7556], ["S", "4c", 0.0784, 0.1773, 0.2327], ["S", "4c", 0.0853, 0.5127, 0.2326], ["S", "4c", 0.087, 0.6712, 0.7557], ["S", "4c", 0.0859, 0.3555, 0.7675], ["S", "4c", 0.246, 0.3584, 0.2469], ["S", "4c", 0.2467, 0.1782, 0.7478], ["S", "4c", 0.2485, 0.5214, 0.7483]], "relaxed_in": "r²SCAN+rVV10", "starting_structure": "a calculated one from the Materials Project"}, "ground_state": {"method": "r²SCAN+rVV10", "program": "dft", "energy_above_hull_meV_per_atom": 0, "magnetic_order": "none"}, "notes_on_the_results": {"notes": ["Without the coupling, neither edge is a threefold level that lies clear of the other bands, so no split-off energy is given.", "Spins at the valence edge: the band's two branches lie 10 meV apart. The edge lies 0.163 Å⁻¹ from the zone-boundary point k = (0, 0, 0.5), where time reversal makes them meet, and 15 meV higher than the band there. That is more than the splitting, so the edge has been moved by something else, and no linear coefficient describes it. Close to that point the band's branches part by 2αk, with α of 0.17 eV Å roughly along [1 0 3] and next to nothing across it, which doesn't count as the edge's.", "Spins at the conduction edge: the band's two branches lie 3.2 meV apart. The edge lies 0.041 Å⁻¹ from the zone-boundary point k = (0, 0, 0.5), where time reversal makes them meet, and 1.1 meV lower than the band there. Near that point they have no splitting that is linear in k, or one with a coefficient under 0.05 eV Å."]}, "run_times": {"this_property": ["r²SCAN single point (28 atoms, 24 k-points): 21 s on 4 vCPUs (AMD EPYC).", "r²SCAN single point (28 atoms, 60 k-points): 12 s on 16 vCPUs (AMD EPYC).", "r²SCAN single point with band energies, 2 runs (28 atoms, 24 k-points): 12 s (bands at 17 k-points) and 31 s (bands at 67 k-points) on 16 vCPUs (AMD EPYC).", "r²SCAN+SOC single point with band energies (28 atoms, 24 k-points, with a search for the band edges over many further k-points): 95 s on 16 vCPUs (AMD EPYC).", "Together these used 41 vCPU-minutes."]}}